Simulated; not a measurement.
{"formula": "TlBa3I2", "space_group": "Immm", "property": "optical response and colour of a metal", "method": {"name": "r²SCAN+rVV10", "program": "dft", "known_error": "In our tests on 21 metals, its reflectance near 633 nm missed the measured one by 4 percentage points in the median, but by 19 to 28 in copper, TiN and AuAl₂, and in an earlier test by 38 in VN."}, "notes": ["The spectrum is that of independent particles, without local fields or spin–orbit coupling. The free electrons' damping isn't calculated, but taken as 0.1 eV. The transitions between bands are smeared by 0.1 eV, and their lifetimes, which would smooth peaks and dips, are left out.", "A reflectance is a flat surface's at normal incidence, and the colour is that of its mirror reflection in daylight. They and ε are means over polarisations. The film is free-standing and has that mean ε, and the sunlight is AM1.5G. The sphere is far smaller than the wavelength, and a value for a range is a mean over photon energy.", "The lowest plasmon is taken as the first energy at which ε₁ rises through zero with an ε₂ under 2, or under 5 if that zero is sharp. The strongest peak of energy loss can lie far higher. Over 8 eV ε₁ often grazes zero, so the plasmon can be many eV wide, and another zero could have counted. Its energy hasn't been tested against measurement."], "values": {"unscreened_plasma_energy_of_free_electrons_eV": 1.97, "least_unscreened_plasma_energy_over_polarisations_eV": 1.16, "polarisation_of_plasmon_and_onset": "along a", "lowest_plasmon_eV": 10.01, "interband_onset_eV": null, "reflectance_percent": {"450 nm": 20, "550 nm": 29, "633 nm": 32, "650 nm": 32}, "permittivity_at_633_nm": {"ε1": 1.2, "ε2": 7.0}, "interband_ε2": {"0.5 eV": 13, "0.75 eV": 11, "1 eV": 8.9, "1.25 eV": 8.5, "1.5 eV": 7.9, "2 eV": 6.7, "3 eV": 3.6, "5 eV": 2.9}, "colour_CIELAB": {"L*": 60, "a*": 1, "b*": 13, "C*": 13}, "sunlight_absorbed_by_an_opaque_piece_percent": 67, "daylight_through_a_10_nm_film_percent": 59, "width_of_hyperbolic_range_eV": 0.0, "absorption_of_a_small_sphere_in_water_um2_per_um3": {"400 to 700 nm": 25, "700 to 1350 nm": 12}, "mean_interband_ε2_from_800_to_2500_nm": 9.6}, "structure": {"cell": {"a": 4.696, "b": 7.058, "c": 15.992}, "sites": [["Tl", "2a", 0, 0, 0], ["Ba", "2d", 0.5, 0, 0.5], ["Ba", "4j", 0.5, 0, 0.155], ["I", "4i", 0, 0, 0.3262]], "relaxed_in": "r²SCAN+rVV10", "starting_structure": "a calculated one from the Alexandria database"}, "ground_state": {"method": "r²SCAN+rVV10", "program": "dft", "energy_above_hull_meV_per_atom": 7, "magnetic_order": "none"}, "notes_on_the_results": {"notes": ["The free electrons' plasma energy is 1.97 eV (2.9 along a, 1.4 along b and 1.2 along c). The plasmon is given for light polarised along a, where the crystal conducts best. That polarisation's ε₁ first rises through zero at 1.37 eV, but with an ε₂ of 5.4 that is too damped to count as a plasmon. The lowest zero that is sharp, or has little loss, is the plasmon at 10.01 eV.", "Up to 8 eV, the mean ε₂ of the transitions between bands has a local peak of 5.2 at 7.4 eV. For light polarised along a, the ε₂ of the transitions between bands is already over 1 at 0.3 eV, the lowest energy that is looked at, so no onset is given. A clear window, in which it stays under 1 just above the plasmon, is looked for only where the plasmon lies under 5 eV.", "At 633 nm, by axis, ε is 1.3 + 4.4i along a, 1.8 + 9.2i along b and 0.52 + 7.3i along c. Depending on the polarisation, it reflects 24% along a, 37% along b and 36% along c, a contrast of 14 points by the unrounded values.", "Between 0.5 and 5 eV, a small sphere of it in water absorbs with its most prominent peak at 3.40 eV, where its cross-section for each volume is 33 μm² per μm³ and ε is 1.4 + 3.4i for the polarisation that absorbs most. The sphere's plasmon needs ε₁ near −3.5 and a small ε₂.", "From 0.3 eV, the lowest energy that is looked at, to 1.37 eV, ε₁ is negative for one polarisation and positive for another, and that is the widest of several such stretches. But to count as hyperbolic it has to be larger in size than ε₂ in both, and no such range is 0.05 eV wide. Within that stretch it comes nearest at 0.48 eV, where ε is −28 + 17i along a, 1.4 + 19i along b and 11 + 14i along c."]}, "run_times": {"this_property": ["r²SCAN+rVV10 single point with independent-particle optics (6 atoms, 240 k-points, 120-point k-mesh for the optics, 123 bands, k·p interpolation between the k-points): 2.0 min on 4 vCPUs (Intel Xeon)."]}}